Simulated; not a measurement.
{"formula": "ZnGa2Se4", "space_group": "P-42m", "property": "self-trapping of a carrier as a small polaron", "of": {"carrier": "electron"}, "method": {"name": "r²SCAN supercell at one k-point, searched from several distortions in PBEsol, with the carrier's self-interaction avoided by taking its energy from an orbital of the distorted, neutral cell and its forces from a run with a twentieth of it, and corrected for the cell's size", "program": "VASP 6.6.1, with our DFT code for the permittivities, and pydefect 0.10.1 for the correction", "known_error": "In 34 cases in oxides and halides, of which only three were free holes, it agreed with measurement on whether a carrier traps itself."}, "notes": ["A starting distortion around a single atom was calculated for Ga, and for no other element.", "The remaining notes are on the crystal's structure and ground state.", "The gap in r²SCAN is typically 20 to 30% too narrow, by our tests."], "caution": "The crystal's structure or ground state is in some doubt; see the notes after the results.", "values": {"trapping_energy_eV": 0.0}, "structure": {"cell": {"a": 5.463, "c": 5.635}, "sites": [["Zn", "1a", 0, 0, 0], ["Ga", "2f", 0.5, 0, 0.5], ["Se", "4n", 0.2659, 0.2659, 0.2394]], "relaxed_in": "r²SCAN", "starting_structure": "a calculated one from the Alexandria database"}, "ground_state": {"method": "r²SCAN", "program": "our DFT code", "energy_above_hull_meV_per_atom": 9, "magnetic_order": "none"}, "notes_on_the_results": {"notes": ["The supercell has 56 atoms, and its images lie 11.3 Å apart. In that cell, at one mean-value k-point, away from Γ, VASP relaxed two starting distortions with PBEsol, in which none bound the electron, and then the likeliest of them with r²SCAN. In r²SCAN, at that k-point, the undistorted cell's lowest empty orbital is 50% on Ga and 46% on Se, counting only what lies within spheres about the atoms, which would miss much of it if it is s-like.", "No self-trapped electron was found. Held on a single Ga (one with 4 Se neighbours), it costs 0.77 eV more than a free electron at the conduction-band bottom, and is on the verge of spreading out. So the trapping energy is given as 0. A large polaron, wider than the cell, isn't ruled out.", "The remaining notes are on the crystal's structure and ground state.", "The crystal lies 9 meV per atom above another structure of this formula, one from the Materials Project in space group I-4."]}, "run_times": {"this_property": ["Our DFT code, r²SCAN single point (7 atoms, 54 k-points): 7 s on 4 vCPUs (Intel Xeon).", "Our DFT code, r²SCAN DFPT Γ-point phonons, permittivity and Born charges with their ground state (7 atoms, 5×5×5 k-mesh, further k-points of its own for the field's response): 29 s on 16 vCPUs (AMD EPYC).", "pydefect, finite-size charge corrections: 3 s on 4 vCPUs (AMD EPYC)."]}}